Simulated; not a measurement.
{"formula": "C15H12N2O3", "space_group": "P2_1", "property": "electric field gradients and quadrupole couplings", "method": {"name": "r²SCAN+rVV10", "program": "dft", "known_error": "In our tests on 74 crystals, 83 quadrupole couplings of various elements lay typically 10% from the measured ones, and within 25% four times in five, though small ones can be far off."}, "notes": ["The gradients are for atoms at rest. Vzz is the tensor's principal value of largest size. A coupling is the size of eQVzz/h, for the isotope's tabulated quadrupole moment Q (Stone, IAEA, INDC(NDS)-0833, 2021). A site's number counts its element's sites in the structure's order.", "Our tests had no ²H, and no ¹⁴N in a molecule. Where water or a CH₃, NH₃ or NH₄ group turns, a measured coupling is an average, and can be far smaller.", "The remaining notes are on the crystal's structure and ground state.", "In a crystal of molecules, the gap in r²SCAN+rVV10 was typically 35 to 45% narrower than by G₀W₀ in our tests."], "caution": "Some of these results are doubtful; see the notes after them.", "structure": {"cell": {"a": 8.292, "b": 9.385, "c": 9.153, "beta": 116.83}, "sites": [["C", "2a", 0.0091, 0, 0.363], ["C", "2a", 0.0513, 0.5602, 0.803], ["C", "2a", 0.1018, 0.7535, 0.2886], ["C", "2a", 0.1507, 0.448, 0.6211], ["C", "2a", 0.1483, 0.882, 0.3931], ["C", "2a", 0.2234, 0.9508, 0.8108], ["C", "2a", 0.2178, 0.3606, 0.2291], ["C", "2a", 0.2509, 0.9432, 0.972], ["C", "2a", 0.283, 0.0637, 0.5898], ["C", "2a", 0.3015, 0.9241, 0.5199], ["C", "2a", 0.3113, 0.0546, 0.764], ["C", "2a", 0.367, 0.0389, 0.0879], ["C", "2a", 0.428, 0.1498, 0.8805], ["C", "2a", 0.4557, 0.1419, 0.0417], ["C", "2a", 0.4731, 0.8441, 0.5912], ["H", "2a", 0.0133, 0.6841, 0.3167], ["H", "2a", 0.0273, 0.7815, 0.159], ["H", "2a", 0.124, 0.446, 0.166], ["H", "2a", 0.1331, 0.8754, 0.721], ["H", "2a", 0.1839, 0.8609, 1.0075], ["H", "2a", 0.1864, 0.3106, 0.3205], ["H", "2a", 0.2226, 0.6937, 0.3092], ["H", "2a", 0.2174, 0.2806, 0.1425], ["H", "2a", 0.3709, 0.1449, 0.5786], ["H", "2a", 0.3902, 0.0333, 0.2141], ["H", "2a", 0.4527, 0.7164, 0.8685], ["H", "2a", 0.4975, 0.2298, 0.8445], ["O", "2a", 0.0961, 0.1065, 0.481], ["O", "2a", 0.3925, 0.4274, 0.3078], ["O", "2a", 0.4898, 0.7197, 0.5645], ["N", "2a", 0.0902, 0.6077, 0.9307], ["N", "2a", 0.2718, 0.41, 0.6016]], "relaxed_in": "r²SCAN+rVV10", "starting_structure": "a measured one from the Crystallography Open Database"}, "values": {"sites": {"C1": {"Vzz_1e21_V_per_m2": -2.27, "asymmetry": 0.58}, "C2": {"Vzz_1e21_V_per_m2": -3.2, "asymmetry": 0.03}, "C3": {"Vzz_1e21_V_per_m2": 1.36, "asymmetry": 0.51}, "C4": {"Vzz_1e21_V_per_m2": -3.07, "asymmetry": 0.04}, "C5": {"Vzz_1e21_V_per_m2": -2.73, "asymmetry": 0.64}, "C6": {"Vzz_1e21_V_per_m2": 2.76, "asymmetry": 0.24}, "C7": {"Vzz_1e21_V_per_m2": 5.12, "asymmetry": 0.07}, "C8": {"Vzz_1e21_V_per_m2": 3.0, "asymmetry": 0.09}, "C9": {"Vzz_1e21_V_per_m2": 4.84, "asymmetry": 0.33}, "C10": {"Vzz_1e21_V_per_m2": 1.94, "asymmetry": 0.62}, "C11": {"Vzz_1e21_V_per_m2": 2.26, "asymmetry": 0.66}, "C12": {"Vzz_1e21_V_per_m2": 3.33, "asymmetry": 0.01}, "C13": {"Vzz_1e21_V_per_m2": 3.16, "asymmetry": 0.12}, "C14": {"Vzz_1e21_V_per_m2": 3.02, "asymmetry": 0.14}, "C15": {"Vzz_1e21_V_per_m2": 2.95, "asymmetry": 0.99}, "H1": {"Vzz_1e21_V_per_m2": 2.7, "asymmetry": 0.04, "isotope": "2H", "quadrupole_coupling_size_MHz": 0.187, "highest_NQR_line_MHz": 0.142}, "H2": {"Vzz_1e21_V_per_m2": 2.77, "asymmetry": 0.04, "isotope": "2H", "quadrupole_coupling_size_MHz": 0.192, "highest_NQR_line_MHz": 0.146}, "H3": {"Vzz_1e21_V_per_m2": 2.78, "asymmetry": 0.1, "isotope": "2H", "quadrupole_coupling_size_MHz": 0.192, "highest_NQR_line_MHz": 0.149}, "H4": {"Vzz_1e21_V_per_m2": 2.84, "asymmetry": 0.07, "isotope": "2H", "quadrupole_coupling_size_MHz": 0.196, "highest_NQR_line_MHz": 0.15}, "H5": {"Vzz_1e21_V_per_m2": 2.87, "asymmetry": 0.06, "isotope": "2H", "quadrupole_coupling_size_MHz": 0.198, "highest_NQR_line_MHz": 0.151}, "H6": {"Vzz_1e21_V_per_m2": 2.73, "asymmetry": 0.09, "isotope": "2H", "quadrupole_coupling_size_MHz": 0.189, "highest_NQR_line_MHz": 0.146}, "H7": {"Vzz_1e21_V_per_m2": 2.77, "asymmetry": 0.04, "isotope": "2H", "quadrupole_coupling_size_MHz": 0.191, "highest_NQR_line_MHz": 0.145}, "H8": {"Vzz_1e21_V_per_m2": 2.72, "asymmetry": 0.09, "isotope": "2H", "quadrupole_coupling_size_MHz": 0.188, "highest_NQR_line_MHz": 0.145}, "H9": {"Vzz_1e21_V_per_m2": 2.56, "asymmetry": 0.06, "isotope": "2H", "quadrupole_coupling_size_MHz": 0.177, "highest_NQR_line_MHz": 0.135}, "H10": {"Vzz_1e21_V_per_m2": 2.84, "asymmetry": 0.05, "isotope": "2H", "quadrupole_coupling_size_MHz": 0.196, "highest_NQR_line_MHz": 0.15}, "H11": {"Vzz_1e21_V_per_m2": 2.89, "asymmetry": 0.05, "isotope": "2H", "quadrupole_coupling_size_MHz": 0.2, "highest_NQR_line_MHz": 0.152}, "H12": {"Vzz_1e21_V_per_m2": 2.86, "asymmetry": 0.07, "isotope": "2H", "quadrupole_coupling_size_MHz": 0.198, "highest_NQR_line_MHz": 0.152}, "O1": {"Vzz_1e21_V_per_m2": 19.6, "asymmetry": 0.97, "isotope": "17O", "quadrupole_coupling_size_MHz": 12.1, "highest_NQR_line_MHz": 3.22}, "O2": {"Vzz_1e21_V_per_m2": 15.2, "asymmetry": 0.34, "isotope": "17O", "quadrupole_coupling_size_MHz": 9.41, "highest_NQR_line_MHz": 2.76}, "O3": {"Vzz_1e21_V_per_m2": -14.9, "asymmetry": 0.01, "isotope": "17O", "quadrupole_coupling_size_MHz": 9.23, "highest_NQR_line_MHz": 2.77}, "N1": {"Vzz_1e21_V_per_m2": -8.73, "asymmetry": 0.09, "Vzz_axis": "towards a neighbouring C", "isotope": "14N", "quadrupole_coupling_size_MHz": 4.32, "highest_NQR_line_MHz": 3.33}, "N2": {"Vzz_1e21_V_per_m2": -8.8, "asymmetry": 0.08, "Vzz_axis": "towards a neighbouring C", "isotope": "14N", "quadrupole_coupling_size_MHz": 4.35, "highest_NQR_line_MHz": 3.35}}}, "ground_state": {"method": "r²SCAN+rVV10", "program": "dft", "energy_above_hull_meV_per_atom": 315, "magnetic_order": "none"}, "notes_on_the_results": {"notes": ["By Löwdin's projections, N1's p orbital along the axis of Vzz holds 1.49 electrons, and the two across it 1.08 each on average; N2's p orbital along the axis of Vzz holds 1.49 electrons, and the two across it 1.07 each on average. These counts move charge from anions to cations, so they compare only between sites with like neighbours, and to about 0.03 electron. In our tests such counts followed large changes of a gradient, but not always those of about 10%.", "Where the asymmetry is near 1, Vzz's sign and axis say little.", "The remaining notes are on the crystal's structure and ground state.", "Its volume ends 7% smaller than in the measured structure from which it began. The calculation leaves out thermal and zero-point expansion."]}, "run_times": {"this_property": ["r²SCAN+rVV10 single point with electric field gradients (64 atoms, 72 k-points): 25 s on 16 vCPUs (AMD EPYC).", "r²SCAN+rVV10 single point (64 atoms, 72 k-points): 34 s on 16 vCPUs (AMD EPYC).", "Together these used 16 vCPU-minutes."]}}